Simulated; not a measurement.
{"formula": "ZrPd2Zn2", "space_group": "C2/m", "property": "orbital make-up of the electronic states", "method": {"name": "r²SCAN, with Löwdin's projections of the states", "program": "our DFT code", "known_error": "In our tests on 61 crystals, our DFT code and VASP agreed within 0.05 eV on a centre and 1 point on a share nine times in ten, but another choice of orbitals often changes a share by 10 to 60% of itself, and typically moves a centre by 0.1 eV, or by 0.3 for an early metal's d and 0.7 for a metal's p."}, "notes": ["Our DFT code projects the states on free atoms' orbitals, made orthogonal by Löwdin's method, and our own script averages over energy, so counts and shares are approximate.", "A shell's centre is the mean energy of the middle 80% of its filled states, over all its element's atoms, and its marks are the means around their 10% and 90% points. Its count includes its share of the bonds, so a formally empty shell has one too.", "In our tests against measurement (in arXiv:1505.05245 and arXiv:2007.11150), r²SCAN put the d states of Zn and Cd 1.6 to 3.2 eV too high.", "Energies are from the Fermi level, and states are counted down to −12 eV, or −17 for Zr 4d and Zn 3d. A shell may have gaps between its marks, so its centre is a mean and needn't be a level. Weight in a distant band can pull a mark far out, and the centre too.", "Densities of states are of both spins, and are converged to about 5%, except beside narrow peaks and in dips. Those at the Fermi level are averaged over about 0.1 eV, so beside a steep edge they take in its tail.", "The rest of the states lies in shells that aren't named, such as most elements' outer s, or in no orbital, as between the atoms. Most metals' empty p shells aren't projected on, so their neighbours' counts and shares take in part of that weight."], "values": {"filled_shells": {"Zr 4d": {"electrons_per_atom": 3.3, "centre_eV": -2.85, "lower_mark_eV": -6.1, "upper_mark_eV": -0.5}, "Pd 4d": {"electrons_per_atom": 9.3, "centre_eV": -3.73, "lower_mark_eV": -5.2, "upper_mark_eV": -2.3}, "Zn 3d": {"electrons_per_atom": 9.9, "centre_eV": -7.79, "lower_mark_eV": -8.1, "upper_mark_eV": -7.3}}, "states_at_the_fermi_level_per_eV_per_atom": 0.42, "mean_states_per_eV_per_atom_in_ranges_from_the_fermi_level": {"−1.5 to 0 eV": 0.38, "−0.3 to 0 eV": 0.34, "0 to 0.3 eV": 0.5, "0 to 1.5 eV": 0.62}, "shares_at_the_fermi_level_percent": {"Zr 4d": 42, "Pd 4d": 18, "Zn 3d": 1, "the rest": 39}, "states_at_the_fermi_level_per_eV_per_atom_of_its_element": {"Zr 4d": 0.9, "Pd 4d": 0.19, "Zn 3d": 0.009}}, "structure": {"cell": {"a": 8.686, "b": 4.099, "c": 6.095, "beta": 133.77}, "sites": [["Zr", "2a", 0, 0, 0], ["Pd", "4i", 0.2082, 0, 0.7908], ["Zn", "4i", 0.4221, 0, 0.6109]], "relaxed_in": "r²SCAN", "starting_structure": "a calculated one from the Alexandria database"}, "ground_state": {"method": "r²SCAN", "program": "our DFT code", "energy_above_hull_meV_per_atom": 55, "magnetic_order": "none"}, "notes_on_the_results": {"notes": ["Within 1.5 eV of the Fermi level the density of states, per eV and atom and averaged over about 0.1 eV, is highest (0.83) at +0.95 eV. Within 1.5 eV of the Fermi level it is lowest (0.22) at −0.45 eV."]}, "run_times": {"this_property": ["Our DFT code, r²SCAN single point with density of states (5 atoms, 10×10×10 k-mesh, 19×19×19 k-mesh for the density of states): 39 s on 16 vCPUs (AMD EPYC)."]}}